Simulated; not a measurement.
{"formula": "Ba2GaAmSe5", "space_group": "P-1", "property": "magnetic ground state among collinear orders", "method": {"name": "r²SCAN+rVV10", "program": "dft", "known_error": "On compounds of Ce, Yb and the actinides in our tests, it told rightly whether a magnet has a net moment or is an antiferromagnet in 29 of 41, and gave moments to 30 of 43 that have no magnetic order."}, "notes": ["The moments are spins alone, and a site's is that within a sphere whose radius is about 0.4 of its atom's shortest bond.", "A label such as Se2 counts that element's sites, in the structure's order.", "The values with spin–orbit coupling rest on a further run, with no atom moved and the spins started along c. All the others leave it out.", "The polarisation is averaged over about 0.1 eV.", "Nearly all the compounds of Am from which the hull is built are copies of like elements' compounds, so a missing competing phase is likelier than usual.", "A partly filled 5f shell has several states in r²SCAN, and a calculation can end in one that is up to 0.1 eV per atom above the lowest, with another gap and another ranking of the magnetic orders. In our tests against measurement, r²SCAN bound trivalent americium too weakly, by about 0.8 eV for each Am atom, and tetravalent by 0.4. So it can make americium divalent where it really isn't.", "The moments on americium are the spins alone, without the orbital moment. In trivalent americium, the usual kind, the orbital moment cancels the spin, so americium may really have no moment.", "r²SCAN+rVV10 can give a metal moments that are too large, or that the real one lacks, and can choose the wrong order."], "caution": "Some of these results are doubtful; see the notes after them.", "structure": {"cell": {"a": 7.225, "b": 8.828, "c": 9.476, "alpha": 103.77, "beta": 102.2, "gamma": 107.85}, "sites": [["Ba", "2i", 0.1321, 0.4765, 0.2928], ["Ba", "2i", 0.1588, 0.9912, 0.2935], ["Ga", "2i", 0.3023, 0.3693, 0.6851], ["Am", "2i", 0.4988, 0.2358, 0.9975], ["Se", "2i", 0.0154, 0.7615, 0.5076], ["Se", "2i", 0.199, 0.9089, 0.9404], ["Se", "2i", 0.2034, 0.405, 0.9231], ["Se", "2i", 0.4754, 0.6475, 0.6809], ["Se", "2i", 0.4852, 0.1832, 0.6778]], "relaxed_in": "r²SCAN+rVV10", "starting_structure": "a guess, made by putting other elements into another crystal's structure, with its cell estimated from like compounds, by learned potentials and a fit to DFT's volumes"}, "values": {"magnetic_order": "ferromagnetic", "kind_of_order_is_decided_in_this_method": false, "net_moment_μB_per_formula_unit": 6.0, "magnetisation_T": 0.26, "site_moments_μB": {"Am": 5.94, "Se2": -0.1, "Se3": -0.04, "Se4": -0.04, "Se5": -0.03}, "spin_polarisation_at_fermi_level_percent": 100, "whole_band_gap_of_the_insulating_spin_eV": 2.42, "with_spin_orbit": {"sizes_of_spin_moments_μB": {"Am": 5.74}, "net_spin_moment_μB_per_formula_unit": 5.85}, "without_it_on_the_same_k_points": {"sizes_of_spin_moments_μB": {"Am": 5.94}, "net_spin_moment_μB_per_formula_unit": 6.0}, "list_of_orders": [{"order": "parallel spins", "energy_meV_per_magnetic_atom": 0}, {"order": "spins opposed in none of the Am–Am pairs at 4.18 Å, none at 4.65 Å, all at 7.15 Å and none at 9.36 Å", "energy_meV_per_magnetic_atom": 2.6}, {"order": "spins opposed in none of the Am–Am pairs at 4.18 Å, none at 4.65 Å, none at 7.15 Å and all at 9.36 Å", "energy_meV_per_magnetic_atom": 2.9}, {"order": "spins opposed in none of the Am–Am pairs at 4.18 Å, all at 4.65 Å, none at 7.15 Å and all at 9.36 Å", "energy_meV_per_magnetic_atom": 4.4}, {"order": "spins opposed in all of the Am–Am pairs at 4.18 Å, none at 4.65 Å, all at 7.15 Å and all at 9.36 Å", "energy_meV_per_magnetic_atom": 5.0}]}, "ground_state": {"method": "r²SCAN+rVV10", "program": "dft", "energy_above_hull_meV_per_atom": 8}, "notes_on_the_results": {"notes": ["By their coarse meshes of k-points, the list's energies can be several meV off.", "The magnetic order is undecided, since the lowest states are too close to rank with confidence. One of them has opposed spins and no net moment, and the values are for another.", "This is the lowest state found from 16 collinear starts. The list's distances and energies, per Am, are from rougher runs with fewer k-points, on the structure relaxed from parallel spins. With the full k-points, and relaxed only where that promised a gain, the best other state (spins opposed in none of the pairs at 4.18 Å, none at 4.65 Å, none at 7.15 Å and all at 9.36 Å) lies 3.0 meV per Am higher. The list leaves out further states, from +4.8 up.", "It is a half-metal, with its gap in the minority spin. r²SCAN puts the filled 5f levels of americium too high and the empty ones too low, which can close a gap, and then makes its magnetic order and spin polarisation unreliable.", "Spin–orbit coupling takes the ground state's density of states at the Fermi level from 0.21 to 0.26 per eV per atom."]}}